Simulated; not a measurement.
{"formula": "CsKRhF6", "space_group": "P312", "property": "refractive index and optical absorption", "method": {"name": "r²SCAN by independent particles, moved to HSE06's gap, without excitons, local fields, phonons or spin–orbit coupling", "program": "dft", "known_error": "We have no test on magnets, and in our tests on 54 other crystals with direct gaps over 1.2 eV, it missed the refractive index measured below the gap by 3% on average."}, "notes": ["The onsets share the error of HSE06's gap. In our one test on a magnet of a 4d or 5d metal HSE06's gap was about 2 eV wider than the measured one, and in 44 magnetic insulators of 3d metals it missed by 0.7 eV on average.", "Coordinates of k are in the reciprocal axes of the conventional cell.", "The remaining notes are on the crystal's structure and ground state.", "r²SCAN can choose the wrong magnetic order, or give one to a crystal that really has none."], "caution": "Some of these results are doubtful; see the notes after them.", "values": {"refractive_index_at_long_wavelengths": 1.48, "electronic_permittivity": 2.19, "refractive_index_at_589_nm": 1.5, "refractive_index_at_589_nm_by_polarisation": {"across c": 1.51, "along c": 1.49}, "birefringence_at_long_wavelengths": 0.012, "birefringence_at_589_nm": 0.017, "abbe_number": null, "onset_of_direct_absorption_at_1_per_μm_eV": 2.46, "onset_above_band_gap_eV": 0.09, "onset_of_direct_absorption_at_10_per_μm_eV": 5.21, "direct_absorption_at_589_nm_per_μm": 0, "efficiency_of_an_ideal_solar_cell_0.5_μm_thick_by_direct_absorption_percent": 1.9}, "structure": {"cell": {"a": 6.256, "c": 5.872}, "sites": [["Cs", "1a", 0, 0, 0], ["K", "1d", "1/3", "2/3", 0.5], ["Rh", "1f", "2/3", "1/3", 0.5], ["F", "6l", 0.4157, 0.081, 0.6878]], "relaxed_in": "r²SCAN", "starting_structure": "a calculated one from the Alexandria database"}, "ground_state": {"method": "r²SCAN", "program": "dft", "energy_above_hull_meV_per_atom": 54, "magnetic_order": "ferromagnetic", "kind_of_order_is_decided_in_this_method": false}, "notes_on_the_results": {"notes": ["Every transition is moved up by 1.86 eV, which makes the least direct gap 2.39 eV, as in HSE06. That is also its band gap, to within 0.02 eV.", "The transition across r²SCAN's least direct gap, at a point near k = (0, 0, 0.07), is forbidden or nearly so: its Kane energy 2|p|²/m is under 0.01 eV. No transition at that point up to 3.0 eV higher has a mean Kane energy of 1 eV.", "Some polarisation reaches 1 per μm at 2.45 eV, and each has done so by 4.93 eV. But they don't all reach it at once until 5.19 eV. By axis, it is first reached at 2.45 eV across c and 4.92 eV along c.", "Up to 9 eV, the mean ε₂, smoothed by 0.1 eV, has peaks of 2.8 at 5.3 eV, 0.22 at 6.4 eV, 4.0 at 7.9 eV and 6.8 at 8.9 eV.", "The mean index doesn't rise from 656 nm to 486, where it is 1.50 and 1.48, so it has no Abbe number.", "Sunlight (AM1.5G) offers 7.9 mA/cm² above the band gap of 2.37 eV, of which a film 500 nm thick on a mirror, with no reflection at its front, absorbs 1.0. With only the radiative loss of a perfect absorber with that gap, a film's efficiency would be 1.9%. That is as uncertain as the absorption near the edge.", "The shift exceeds the gap that it corrects, so the strength of the absorption near the edge is uncertain. Where that absorption is strong, the index is uncertain too, even at long wavelengths. In a magnet one shift for all transitions is crude, and those within an ion's own shell, which colour many such crystals, are missing.", "The remaining notes are on the crystal's structure and ground state.", "The magnetic order is undecided, since the lowest states are too close to rank with confidence.", "The gap depends on the order: in r²SCAN and on the same k-points, another state, with opposed spins and no net moment, has a gap that is 0.07 eV wider.", "Without a U, the gap in r²SCAN of a compound with moments on an open d shell can be several times too narrow.", "The ground state leaves out spin–orbit coupling, which is strong on Rh, and can change or remove the moments, and with them the order and any gap."]}, "run_times": {"this_property": ["HSE06 single point with band energies (9 atoms, 4×4×4 k-mesh, bands at 2 k-points, spin-polarised): 43 s on 16 vCPUs (Intel Xeon).", "r²SCAN single point with independent-particle optics (9 atoms, 288 k-points, 82 bands, k·p interpolation between the k-points, spin-polarised): 2.8 min on 4 vCPUs (Intel Xeon).", "r²SCAN single point with independent-particle optics (9 atoms, 288 k-points, 1 k-point for the optics, 19 empty bands, spin-polarised): 1.8 min on 4 vCPUs (Intel Xeon).", "Together these used 30 vCPU-minutes."]}}